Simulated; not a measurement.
{"formula": "OsP2", "space_group": "Pnnm", "property": "Mössbauer parameters", "of": {"nucleus": "189Os"}, "method": {"name": "r²SCAN", "program": "dft", "known_error": "These runs use's own PAW data, which differ from the ground state's."}, "notes": ["The parameters are for atoms at rest. Velocities are for the γ ray of 36.2 keV. The coupling is eQVzz, for the ground level's tabulated quadrupole moment Q of +860 mb (Stone, IAEA, INDC(NDS)-0833, 2021).", "The isomer shift is against a source of ¹⁸⁹Ir, from the density at the nucleus by a straight line that is fitted to the measured shifts of 5 sites. So few sites, none of them in an alloy, make the known error itself unsure, and three of them are complex ions, which we calculated in salts of our own choice. We haven't compared this nucleus's calculated couplings with measured ones.", "Spin–orbit coupling is left out, which can move the gradients at and beside Os. In our tests it moved some heavy elements' by next to nothing, and Bi's in Bi₂Se₃ by over half."], "structure": {"cell": {"a": 5.101, "b": 5.909, "c": 2.943}, "sites": [["Os", "2a", 0, 0, 0], ["P", "4g", 0.1633, 0.3729, 0]], "relaxed_in": "r²SCAN", "starting_structure": "a measured one from the Crystallography Open Database"}, "values": {"sites": {"Os": {"isomer_shift_mm_per_s": 0.19, "quadrupole_coupling_mm_per_s": 30.27, "Vzz_1e21_V_per_m2": 42.5, "asymmetry": 0.65, "Vzz_axis": "along c"}}}, "ground_state": {"method": "r²SCAN", "program": "dft", "energy_above_hull_meV_per_atom": 0, "magnetic_order": "none"}, "notes_on_the_results": {"notes": ["By Löwdin's projections in the DFT code, Os's d orbitals hold 7.14 electrons, and dxy + dx²−y² − (dxz + dyz)/2 − dz² is +0.26, with z along the axis of Vzz. These counts move charge from anions to cations, so they compare only between sites with like neighbours, and to about 0.03 electron. A positive imbalance makes Vzz more positive, but uneven p orbitals, which aren't counted, often outweigh it.", "The remaining notes are on the crystal's structure and ground state.", "At its size, the gap in r²SCAN is typically 20 to 40% too narrow, by our tests, and can be under half the real one."]}, "run_times": {"this_property": ["r²SCAN single point with electric field gradients (6 atoms, 420 k-points): 12 s on 4 vCPUs (Intel Xeon).", "r²SCAN single point (6 atoms, 420 k-points): 8 s on 4 vCPUs (AMD EPYC).", "Together these used 80 vCPU-seconds."]}}